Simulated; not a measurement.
{"series": "Exchange of Br in MBr3 with NH3, in the gas", "what_changes": "the central atom, M", "about": "These values are gathered from the members' own records, and the series may have further members that aren't given here. A pair of members is compared in the methods that have both. The methods disagree on it if two put it in opposite orders, each by more than any stated margin, and it's otherwise too close to tell if one is within that margin. Signs are counted likewise. A percentage is null where the mean size is within the margin. Agreement between methods doesn't show that they're right.", "quantities": [{"quantity": "the reaction's enthalpy at 298 K, in kJ/mol", "methods_and_checks": ["Single points, in Gaussian bases, on PBE0-D3(BJ) structures, with shared vibrational and spin–orbit terms. CCSD(T) is in a triple-zeta basis, with MP2's correction to quadruple zeta. A member may never have been made. The check that follows covers only the members that are marked as within it. On 30 measured exchange enthalpies (nearly all the mean, per ligand, of replacing all of a centre's halides, methyls or hydrides with HF or water), ωB97M-V is off by a mean of 5 kJ/mol (11%), and passes the marks that were set beforehand."], "members": [{"member": "ScBr3", "ωB97M-V": 85.9, "PBE0-D3(BJ)": 92.3, "r²SCAN-D4": 92.4, "ωB97M(2)": 92.8, "CCSD(T)": 88.0}, {"member": "YBr3", "ωB97M-V": 108.4, "PBE0-D3(BJ)": 112.0, "r²SCAN-D4": 111.2, "ωB97M(2)": 113.2, "CCSD(T)": 110.5}, {"member": "LaBr3", "ωB97M-V": 117.3, "PBE0-D3(BJ)": 121.2, "r²SCAN-D4": 121.7, "ωB97M(2)": 122.9, "CCSD(T)": 119.5}, {"member": "RuBr3", "note": "In ωB97M-V the quartet of RuBr2(NH2) is only 18 kJ/mol higher, which is too little to be sure of its spin. The DFT code warned of RuBr3 in CCSD(T) (reference not lowest), so that method's value is less sure.", "ωB97M-V": 46.6, "PBE0-D3(BJ)": 60.0, "r²SCAN-D4": 70.3, "ωB97M(2)": 47.6, "CCSD(T)": 53.6}, {"member": "RhBr3", "note": "The methods disagree on the spin of RhBr3: the triplet is lower in PBE0-D3(BJ) and r²SCAN-D4. Every value is for the singlet. The methods disagree on the spin of RhBr3: the quintet is lower in r²SCAN-D4. Every value is for the singlet. In ωB97M-V the triplet of RhBr2(NH2) is only 6 kJ/mol higher, which is too little to be sure of its spin.", "ωB97M-V": 40.4, "PBE0-D3(BJ)": 34.6, "r²SCAN-D4": 32.5, "ωB97M(2)": 38.3, "CCSD(T)": 26.9}, {"member": "IrBr3", "note": "In ωB97M-V the singlet of IrBr3 is only 19 kJ/mol higher, which is too little to be sure of its spin. The DFT code warned of IrBr3 in CCSD(T) (reference not lowest), so that method's value is less sure. Its own record has more doubts.", "ωB97M-V": 16.4, "PBE0-D3(BJ)": 22.1, "r²SCAN-D4": 28.1, "ωB97M(2)": 8.2, "CCSD(T)": 7.5}, {"member": "BBr3", "ωB97M-V": -69.5, "PBE0-D3(BJ)": -64.1, "r²SCAN-D4": -63.7, "ωB97M(2)": -65.6, "CCSD(T)": -63.9}, {"member": "AlBr3", "ωB97M-V": 49.5, "PBE0-D3(BJ)": 55.5, "r²SCAN-D4": 51.9, "ωB97M(2)": 52.1, "CCSD(T)": 50.0}, {"member": "GaBr3", "ωB97M-V": 68.7, "PBE0-D3(BJ)": 74.1, "r²SCAN-D4": 71.6, "ωB97M(2)": 69.8, "CCSD(T)": 66.8}, {"member": "InBr3", "ωB97M-V": 108.1, "PBE0-D3(BJ)": 112.5, "r²SCAN-D4": 110.3, "ωB97M(2)": 109.0, "CCSD(T)": 105.8}, {"member": "PBr3", "ωB97M-V": 0.3, "PBE0-D3(BJ)": 8.1, "r²SCAN-D4": 8.8, "ωB97M(2)": 3.2, "CCSD(T)": 2.8}, {"member": "AsBr3", "ωB97M-V": 43.3, "PBE0-D3(BJ)": 51.3, "r²SCAN-D4": 50.3, "ωB97M(2)": 44.1, "CCSD(T)": 43.3}, {"member": "SbBr3", "ωB97M-V": 74.7, "PBE0-D3(BJ)": 82.7, "r²SCAN-D4": 80.5, "ωB97M(2)": 75.9, "CCSD(T)": 74.1}, {"member": "BiBr3", "ωB97M-V": 99.4, "PBE0-D3(BJ)": 105.8, "r²SCAN-D4": 103.0, "ωB97M(2)": 100.5, "CCSD(T)": 97.8}], "agreement": {"margin": 4.0, "all methods": {"on_each_member's_sign": {"agree": 13, "disagree": 0, "too_close_to_tell": 1}, "on_each_pair's_order": {"agree": 85, "disagree": 1, "too_close_to_tell": 5}}, "PBE0-D3(BJ) against ωB97M-V": {"on_each_member's_sign": {"agree": 13, "disagree": 0, "too_close_to_tell": 1}, "on_each_pair's_order": {"agree": 87, "disagree": 0, "too_close_to_tell": 4}, "mean_difference": 5.61, "mean_absolute_difference_as_percent_of_the_mean_size": 9.7, "mean_absolute_difference_in_changes_between_members_as_percent_of_their_mean_size": 7.1}, "r²SCAN-D4 against ωB97M-V": {"on_each_member's_sign": {"agree": 13, "disagree": 0, "too_close_to_tell": 1}, "on_each_pair's_order": {"agree": 85, "disagree": 0, "too_close_to_tell": 6}, "mean_difference": 5.67, "mean_absolute_difference_as_percent_of_the_mean_size": 10.3, "mean_absolute_difference_in_changes_between_members_as_percent_of_their_mean_size": 12.1}, "ωB97M(2) against ωB97M-V": {"on_each_member's_sign": {"agree": 13, "disagree": 0, "too_close_to_tell": 1}, "on_each_pair's_order": {"agree": 87, "disagree": 0, "too_close_to_tell": 4}, "mean_difference": 1.61, "mean_absolute_difference_as_percent_of_the_mean_size": 4.6, "mean_absolute_difference_in_changes_between_members_as_percent_of_their_mean_size": 6.8}, "CCSD(T) against ωB97M-V": {"on_each_member's_sign": {"agree": 13, "disagree": 0, "too_close_to_tell": 1}, "on_each_pair's_order": {"agree": 87, "disagree": 0, "too_close_to_tell": 4}, "mean_difference": -0.486, "mean_absolute_difference_as_percent_of_the_mean_size": 5.5, "mean_absolute_difference_in_changes_between_members_as_percent_of_their_mean_size": 10.2}}}, {"quantity": "the saddle point's enthalpy over the separate reactants at 298 K, in kJ/mol", "methods_and_checks": ["Single points, in Gaussian bases, on PBE0-D3(BJ) structures, with shared vibrational and spin–orbit terms. CCSD(T) is in a triple-zeta basis, with MP2's correction to quadruple zeta. A member may never have been made. The check that follows covers only the members that are marked as within it. A check on 9 measured activation energies (of β-hydride elimination from alkyls of B, Al and Ga, and of the decay of SiH4, Si2H6 and GeH4) missed its marks, as only 5 gave a saddle in PBE0. With ωB97M-V added for such saddles, 9 of the same cases give one, and ωB97M-V is off by a mean of 10 kJ/mol (6.3%), and most on Si2H6, whose saddle lies under its products. Its changes between like molecules are 83% off, and too few are clear for a verdict. Any complex of the two reactants isn't calculated here. Where a Lewis acid meets a base such as NH3 or H2O, the barrier from their complex can be higher by 100 kJ/mol or more."], "members": [{"member": "RuBr3", "note": "The saddle is a quartet, and leads to products of that spin or to their complex. Reaching the doublet product needs a change of spin, and a saddle in that spin may lie lower. In ωB97M-V the quartet of RuBr2(NH2) is only 18 kJ/mol higher, which is too little to be sure of its spin. The DFT code warned of RuBr3 in CCSD(T) (reference not lowest), so that method's value is less sure.", "ωB97M-V": 49.6, "PBE0-D3(BJ)": 53.4, "r²SCAN-D4": 59.9, "ωB97M(2)": 56.3, "CCSD(T)": 54.0}, {"member": "IrBr3", "note": "The saddle is a triplet, and leads to products of that spin or to their complex. Reaching the singlet product needs a change of spin, and a saddle in that spin may lie lower. In ωB97M-V the singlet of IrBr3 is only 19 kJ/mol higher, which is too little to be sure of its spin. The DFT code warned of IrBr3 in CCSD(T) (reference not lowest), so that method's value is less sure. The DFT code warned of the saddle in CCSD(T) (large singles), so that method's value is less sure.", "ωB97M-V": 21.2, "PBE0-D3(BJ)": 23.6, "r²SCAN-D4": 24.4, "ωB97M(2)": 22.1, "CCSD(T)": 26.9}, {"member": "BBr3", "ωB97M-V": 0.7, "PBE0-D3(BJ)": -11.2, "r²SCAN-D4": -11.9, "ωB97M(2)": 3.4, "CCSD(T)": 5.8}, {"member": "GaBr3", "note": "PBE0-D3(BJ) gave no saddle here that could be followed down to both sides, so for this barrier the structures and vibrations of the saddle and the reactants are ωB97M-V's. In enthalpy the saddle lies below the separate products, so parting those takes more than this barrier.", "ωB97M-V": 50.7, "PBE0-D3(BJ)": 46.7, "r²SCAN-D4": 43.3, "ωB97M(2)": 52.3, "CCSD(T)": 48.6}, {"member": "PBr3", "ωB97M-V": 26.1, "PBE0-D3(BJ)": 18.1, "r²SCAN-D4": 17.5, "ωB97M(2)": 26.5, "CCSD(T)": 27.8}, {"member": "AsBr3", "note": "In enthalpy the saddle lies below the separate products, so parting those takes more than this barrier.", "ωB97M-V": 38.6, "PBE0-D3(BJ)": 31.0, "r²SCAN-D4": 28.9, "ωB97M(2)": 38.1, "CCSD(T)": 36.9}, {"member": "SbBr3", "note": "PBE0-D3(BJ) gave no saddle here that could be followed down to both sides, so for this barrier the structures and vibrations of the saddle and the reactants are ωB97M-V's. In enthalpy the saddle lies below the separate products, so parting those takes more than this barrier.", "ωB97M-V": 54.6, "PBE0-D3(BJ)": 48.0, "r²SCAN-D4": 45.1, "ωB97M(2)": 54.9, "CCSD(T)": 51.9}], "agreement": {"margin": 4.0, "all methods": {"on_each_member's_sign": {"agree": 6, "disagree": 1}, "on_each_pair's_order": {"agree": 17, "disagree": 2, "too_close_to_tell": 2}}, "PBE0-D3(BJ) against ωB97M-V": {"on_each_member's_sign": {"agree": 6, "disagree": 0, "too_close_to_tell": 1}, "on_each_pair's_order": {"agree": 17, "disagree": 2, "too_close_to_tell": 2}, "mean_difference": -4.56, "mean_absolute_difference_as_percent_of_the_mean_size": 18.3, "mean_absolute_difference_in_changes_between_members_as_percent_of_their_mean_size": 29.3}, "r²SCAN-D4 against ωB97M-V": {"on_each_member's_sign": {"agree": 6, "disagree": 0, "too_close_to_tell": 1}, "on_each_pair's_order": {"agree": 17, "disagree": 2, "too_close_to_tell": 2}, "mean_difference": -4.9, "mean_absolute_difference_as_percent_of_the_mean_size": 25.4, "mean_absolute_difference_in_changes_between_members_as_percent_of_their_mean_size": 39.6}, "ωB97M(2) against ωB97M-V": {"on_each_member's_sign": {"agree": 6, "disagree": 0, "too_close_to_tell": 1}, "on_each_pair's_order": {"agree": 18, "disagree": 0, "too_close_to_tell": 3}, "mean_difference": 1.73, "mean_absolute_difference_as_percent_of_the_mean_size": 5.4, "mean_absolute_difference_in_changes_between_members_as_percent_of_their_mean_size": 11.3}, "CCSD(T) against ωB97M-V": {"on_each_member's_sign": {"agree": 6, "disagree": 0, "too_close_to_tell": 1}, "on_each_pair's_order": {"agree": 17, "disagree": 0, "too_close_to_tell": 4}, "mean_difference": 1.49, "mean_absolute_difference_as_percent_of_the_mean_size": 9.7, "mean_absolute_difference_in_changes_between_members_as_percent_of_their_mean_size": 18.7}}}]}